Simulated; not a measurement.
{"formula": "Ba2IrPt3Sn4", "space_group": "P-4m2", "property": "Mössbauer parameters", "of": {"nucleus": "119Sn"}, "method": {"name": "r²SCAN", "program": "dft", "known_error": "In our tests its isomer shifts missed 27 measured ones by 0.12 mm/s on average, and its splittings were typically a quarter off, and too large for tin(II)."}, "notes": ["The parameters are for atoms at rest. Velocities are for the γ ray of 23.87 keV. The splitting has the sign of eQVzz, for the excited level's tabulated quadrupole moment Q of −132 mb (Stone, IAEA, INDC(NDS)-0833, 2021). A site's number counts its element's sites in the structure's order.", "The isomer shift is against CaSnO₃ or SnO₂, from the density at the nucleus by a straight line that is fitted to the measured shifts of 27 sites. How well it ranks similar crystals hasn't been tested.", "Spin–orbit coupling is left out, which can move the gradients at and beside Ir, Pt and Sn. In our tests it moved some heavy elements' by next to nothing, and Bi's in Bi₂Se₃ by over half."], "structure": {"cell": {"a": 4.695, "c": 10.876}, "sites": [["Ba", "2g", 0, 0.5, 0.2465], ["Ir", "1a", 0, 0, 0], ["Pt", "1b", 0.5, 0.5, 0], ["Pt", "2g", 0, 0.5, 0.6272], ["Sn", "1c", 0.5, 0.5, 0.5], ["Sn", "1d", 0, 0, 0.5], ["Sn", "2g", 0, 0.5, 0.8791]], "relaxed_in": "r²SCAN", "starting_structure": "a calculated one from the Alexandria database"}, "values": {"sites": {"Sn1": {"isomer_shift_mm_per_s": 1.81, "quadrupole_splitting_mm_per_s": 0.95, "Vzz_1e21_V_per_m2": -11.5, "asymmetry": 0, "Vzz_axis": "along c"}, "Sn2": {"isomer_shift_mm_per_s": 1.83, "quadrupole_splitting_mm_per_s": 0.95, "Vzz_1e21_V_per_m2": -11.4, "asymmetry": 0, "Vzz_axis": "along c"}, "Sn3": {"isomer_shift_mm_per_s": 1.71, "quadrupole_splitting_mm_per_s": -0.44, "Vzz_1e21_V_per_m2": 5.22, "asymmetry": 0.36, "Vzz_axis": "at right angles to c"}}, "mean_isomer_shift_mm_per_s": 1.77}, "ground_state": {"method": "r²SCAN", "program": "dft", "energy_above_hull_meV_per_atom": 26, "magnetic_order": "none"}, "notes_on_the_results": {"notes": ["By Löwdin's projections, Sn1's valence shell holds 1.39 s and 2.65 p electrons, of which the p orbital along the axis of Vzz holds 0.99 electrons, and the two across it 0.83 each on average; Sn2's valence shell holds 1.40 s and 2.64 p electrons, of which the p orbital along the axis of Vzz holds 0.98 electrons, and the two across it 0.83 each on average; Sn3's valence shell holds 1.39 s and 2.71 p electrons, of which the p orbital along the axis of Vzz holds 0.88 electrons, and the two across it 0.91 each on average. These counts move charge from anions to cations, so they compare only between sites with like neighbours, and to about 0.03 electron. In our tests an imbalance of under 0.2 electron followed the gradient poorly. In a few test crystals an s electron was worth about +3.6 mm/s of shift, and a p electron −0.4."]}, "run_times": {"this_property": ["r²SCAN single point with electric field gradients (10 atoms, 1,620 k-points): 27 s on 16 vCPUs (AMD EPYC).", "r²SCAN single point with electric field gradients (10 atoms, 768 k-points): 66 s on 4 vCPUs (AMD EPYC).", "r²SCAN single point (10 atoms, 384 k-points): 55 s on 4 vCPUs (AMD EPYC).", "Together these used 15 vCPU-minutes."]}}